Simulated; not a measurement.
{"fragment": "H2O", "formula": "H2O", "covered_by": "CH2CHCH2*, 3 in the cell, or 2.7 a nm²", "face": "Mo(321)", "about": "Part of a network of reactions for the thermal atomic layer deposition of Mo on itself. The slab was cut from the crystal at rev-vdW-DF2's lattice (a = 3.149 Å), and is 8.2 Å thick, with its lowest 45% of atoms held. It has narrow (110) terraces, between close-packed steps. In rev-vdW-DF2's tests of this slab with Cl, CO and an adatom, a finer k-mesh than the energies' moved an energy of adsorption by up to 0.02 eV (0.9%), a wider cell (where the site was the same) by 0.010 eV (0.5%), and more held layers by 0.007 eV (0.4%), where the percentages are of those energies' mean size.", "method": "Plane-wave PAW DFT in our DFT code. rev-vdW-DF2 made the structures and vibrations, from starts that learned potentials proposed, and r²SCAN+rVV10, optB88-vdW and RPBE are single points on those structures. optB88-vdW is close kin to rev-vdW-DF2, so their agreement shows little. RPBE has no dispersion, so it binds large fragments too weakly, to the slab and to each other. A star marks what is adsorbed. Energies are electronic, with no zero-point energy unless they say so. PET-MAD ran with D3 dispersion. The slab is Mo66, with its lowest 30 atoms held, in a cell of 1.11 nm² by 25 Å, with a dipole correction. Its k-mesh is 2×2 shifted for structures and 3×3 for energies, which are extrapolated from a Gaussian smearing of 0.2 eV. Each energy had a search for lower electronic states. rev-vdW-DF2's also tested for a magnet, and the other methods have spin only where it found one. In a bond or a structure the slab's atoms are marked (s) and the layer's (l), and z is from the slab's highest atom under the layer alone. Atoms count as bonded within 1.22 times the sum of their covalent radii plus 0.1 Å, and hollows of different stacking aren't told apart. Wavenumbers are with the slab held still, so by the reduced mass the stretch of a bond to one of its atoms is too low, by up to about half where that atom is much the lighter. The layer is held still too, so the stretch of a heavy atom's bond to one of its light atoms can be several times too low. The layer's copies are spectators, and whatever the equation names is added to them. Every structure has that same count, which stay whole on the slab but are arranged anew, and its energy is taken against the layer alone, as its own search arranged it, which needn't be the lowest way. What is added can squeeze the spectators into the rest of a small cell, which can cost more than on a wide face at this coverage. Only a metal atom that is added, bare or in a complex, may bond to spectators, and not if one of its ligands is their like. Any other bond to one counts as another species, and so as another step. Whether such a layer would form, or last at a process's temperature, isn't tested here.", "the_layer_alone_in_rev-vdW-DF2": {"copies_by_their_bonds": {"C to 1 Mo; C to 2 Mo; C to 3 Mo; H to 1 Mo (×2)": 3}}, "known_errors": ["Against 9 binding energies of H, O and small molecules on Ru, Rh and Ir, derived from measurements, the mean absolute error was 0.33 eV (29% of the mean size) in rev-vdW-DF2, 0.49 (43%) in r²SCAN+rVV10, 0.33 (29%) in optB88-vdW and 0.29 (25%) in RPBE. In rev-vdW-DF2, all of them were too strong. RPBE's error is mostly that of NH₃ and two alkanes, which it binds too weakly or not at all. In rev-vdW-DF2, 7 differences between them of over 0.2 eV (0.61 on average) were 25% off, and 100% had the right sign. So rev-vdW-DF2 missed our pass mark (0.2 eV and 25%, with differences under 50% off and 85% right in sign). Trends between faces are barely tested. No measured case had a halogen, a precursor or a large ligand, or was on Mo or a compound.", "That check is of clean faces. Among spectators only two values were checked, water's binding among O on Ru and CO's barrier to burning among O on Rh (with 0.44 of a layer, against the measured 0.5), and the mean absolute error was 0.18 eV (20% of the mean size) in rev-vdW-DF2, 0.33 (37%) in r²SCAN+rVV10, 0.18 (21%) in optB88-vdW and 0.27 (30%) in RPBE. These are too few for a pass.", "A lower arrangement may exist. A fragment that is no step's reactant has seldom had such a start.", "Of 161 random states and tops on covered faces, a search twice as long from another seed found one lower by over 0.1 eV for 29 (18%), by 1.12 eV at most, and only a higher one for 25. It found one for 1 of the 2 that had none.", "In 14 random cases with no spin in the narrower cells, VASP's r²SCAN+rVV10 gave the saddles' heights over their two ends within 0.008 eV of this program's on average (1.0% of their mean size), and 0.04 eV at worst."], "search": "The learned potential PET-MAD relaxed 68 starts, and then 32 changes to the lowest. Another learned potential relaxed the lowest again. DFT relaxed 5 of the proposed structures.", "reaction": "H2O(g) → H2O*", "its_energy_eV": {"covered": {"rev-vdW-DF2": -0.53, "r²SCAN+rVV10": -0.56, "optB88-vdW": -0.56, "RPBE": 0.04, "range": "0.60 eV, 142% of their mean size (0.03 eV without RPBE)", "signs": "differ, but only by RPBE's"}, "clean": {"rev-vdW-DF2": -0.85, "r²SCAN+rVV10": -0.98, "optB88-vdW": -0.85, "RPBE": -0.47}}, "rise_from_the_clean_face_eV": {"rev-vdW-DF2": 0.33, "r²SCAN+rVV10": 0.42, "optB88-vdW": 0.29, "RPBE": 0.51, "range": "0.22 eV, 57% of their mean size (0.13 eV without RPBE)", "signs": "agree"}, "in_rev-vdW-DF2": {"bonded": "O to 1 Mo", "bonded_on_the_clean_face": "O to 1 Mo", "bonds_to_the_slab_Å": {"O1–Mo(s)": [2.31]}, "own_bonds_Å": {"O1–H2": 1.0, "O1–H3": 0.98}, "bader_charge_e": -0.09, "bader_charges_e": {"O1": -1.17, "H2": 0.53, "H3": 0.55}, "work_function_eV": {"the_layer_alone": 3.6, "with_it": 3.61}, "wavenumbers_cm-1": "85 111 221 256 509 624 1508 3153 3516", "to_the_nearest_spectators_Å": ["H2–H(l) 2.87", "O1–H(l) 3.39", "O1–H(l) 3.69"], "structure_Å": "O1 0.00 0.00 1.79; H2 0.13 0.83 1.25; H3 0.92 -0.30 1.98; Mo(s) -0.54 -1.31 -0.02; H(l) -0.37 3.66 1.30; H(l) -3.32 0.52 2.24; H(l) -3.16 -1.88 2.04"}, "run_times": ["a search for a fragment's layers with the learned potential PET-MAD (162 atoms): 6,556 s on 16 vCPUs (AMD EPYC).", "anneals by molecular dynamics, and relaxations with a learned potential, and not DFT (90 atoms): 117 s on one shared H100.", "relaxations with a learned potential, and not DFT, 2 runs (90 to 93 atoms): 1 s each on one shared H100.", "rev-vdW-DF2 relaxation of a slab in our DFT code, 10 runs (90 to 93 atoms): 91 to 466 s each on 16 vCPUs (AMD EPYC, Intel Xeon).", "rev-vdW-DF2 single point on a slab in our DFT code, with a search for lower electronic states, 5 runs (90 to 93 atoms): 73 to 850 s each on 16 vCPUs (AMD EPYC, Intel Xeon).", "a search for a fragment's poses with the learned potential PET-MAD (69 atoms): 110 s on 16 vCPUs (AMD EPYC).", "a search for a fragment's poses among spectators with the learned potential PET-MAD (93 atoms): 388 s on 16 vCPUs (AMD EPYC).", "r²SCAN+rVV10 single point on a slab in our DFT code, with a search for lower electronic states, 2 runs (90 to 93 atoms): 149 to 221 s each on 16 vCPUs (AMD EPYC, Intel Xeon).", "optB88-vdW single point on a slab in our DFT code, with a search for lower electronic states, 2 runs (90 to 93 atoms): 55 to 60 s each on 16 vCPUs (AMD EPYC).", "RPBE single point on a slab in our DFT code, with a search for lower electronic states, 2 runs (90 to 93 atoms): 47 to 114 s each on 16 vCPUs (AMD EPYC, Intel Xeon).", "rev-vdW-DF2 force constants of an adsorbate by finite differences in our DFT code (93 atoms): 441 s on 16 vCPUs (Intel Xeon)."]}